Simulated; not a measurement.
{"formula": "K3ErBi2S6", "space_group": "C2/m", "property": "refractive index and optical absorption", "method": {"name": "r²SCAN+rVV10 by independent particles, moved to HSE06's gap, without excitons, local fields, phonons or spin–orbit coupling", "program": "Our DFT code (and our DFT code for the ground state's spin–orbit coupling)", "known_error": "We have no test with 4f electrons held in the core, and in our tests on 54 other crystals with direct gaps over 1.2 eV, it missed the refractive index measured below the gap by 3% on average."}, "notes": ["If p, d or f levels of Bi form a band edge, spin–orbit coupling mixes them, which can brighten a weak or forbidden transition, though not one that parity forbids. The 4f electrons of Er are held in the core, so every transition from or to them is missing, and the real crystal can absorb light below these onsets.", "The onsets share the error of HSE06's gap. In our tests on 56 compounds of Tl, Pb or Bi, HSE06 without spin–orbit coupling missed the measured gap by 0.5 eV on average, and was usually too wide.", "Coordinates of k are in the reciprocal axes of the conventional cell.", "The remaining notes are on the crystal's structure and ground state.", "Er is calculated as trivalent, with its 4f electrons held in the core, so their moment and levels are left out. Its PAW file is pslibrary's, regenerated with an added f projector that was set by agreement with VASP.", "Without spin–orbit coupling, the gap in r²SCAN+rVV10 of a compound of Pb, Bi or Po can be far wider than the real one, as it is in PbTe and Bi₂Te₃.", "With spin–orbit coupling a gap in r²SCAN+rVV10 is usually too narrow, so it needn't be nearer the real one than the gap without."], "structure": {"cell": {"a": 7.057, "b": 12.223, "c": 7.651, "beta": 107.92}, "sites": [["K", "2a", 0, 0, 0], ["K", "4g", 0, 0.3299, 0], ["Er", "2d", 0, 0.5, 0.5], ["Bi", "4h", 0, 0.1663, 0.5], ["S", "4i", 0.2471, 0, 0.7098], ["S", "8j", 0.2311, 0.3385, 0.7088]], "relaxed_in": "r²SCAN+rVV10", "starting_structure": "a calculated one from the Alexandria database"}, "values": {"refractive_index_at_long_wavelengths": 2.53, "electronic_permittivity": 6.42, "refractive_index_at_589_nm": 2.74, "refractive_index_at_589_nm_by_polarisation": {"perpendicular to the ab plane": 2.54, "along a": 2.84, "along b": 2.84}, "birefringence_at_long_wavelengths": 0.223, "birefringence_at_589_nm": 0.305, "abbe_number": 9.4, "onset_of_direct_absorption_at_1_per_μm_eV": 3.31, "onset_above_band_gap_eV": 0.5, "onset_of_direct_absorption_at_10_per_μm_eV": 3.38, "direct_absorption_at_589_nm_per_μm": 0, "efficiency_of_an_ideal_solar_cell_0.5_μm_thick_by_direct_absorption_percent": 2.1}, "ground_state": {"method": "r²SCAN+rVV10", "program": "Our DFT code, and our DFT code for spin–orbit coupling", "energy_above_hull_meV_per_atom": 0, "magnetic_order_without_4f_moments": "none"}, "notes_on_the_results": {"notes": ["Every transition is moved up by 0.36 eV, which makes the least direct gap 2.82 eV, as in HSE06. That is also its band gap, to within 0.02 eV.", "The transition across r²SCAN+rVV10's least direct gap, at the zone-boundary point k = (0, 0, 0.5), is forbidden or nearly so: its Kane energy 2|p|²/m is under 0.01 eV. The first transition at that point whose mean Kane energy is 1 eV or more lies 0.96 eV higher.", "Direct absorption that is under 1 per μm, but can still matter in a thick piece, begins at the least direct gap of 2.82 eV.", "The polarisations' onsets lie close together: their spread, from where one reaches 1 per μm to where all do, is 0.02 eV.", "Up to 10 eV, the mean ε₂, smoothed by 0.1 eV, has peaks of 14 at 4.6 eV and 5.4 at 7.6 eV.", "The mean indices, the absorption, its onsets and the efficiency are from n and k averaged over the three principal polarisations, whose permittivities are the eigenvalues of the complex tensor. The electronic permittivity is the mean of those eigenvalues in the static limit, and so needn't be the mean index squared.", "Sunlight (AM1.5G) offers 3.0 mA/cm² above the band gap of 2.81 eV, of which a film 500 nm thick on a mirror, with no reflection at its front, absorbs 0.9. With only the radiative loss of a perfect absorber with that gap, a film's efficiency would be 2.1%.", "Spin–orbit coupling, which is left out, narrows the least direct gap by an estimated 0.60 eV, and may move the onsets by as much. The Abbe number would be lower, with the edge so near to blue light. A solar cell's efficiency could be far from this one. That estimate is from r²SCAN's gaps with and without the coupling, in our DFT code.", "The remaining notes are on the crystal's structure and ground state.", "The earlier builds can't add it with PAW files that hold 4f electrons in the core. The two runs' gaps are 1.84 eV with the coupling and 2.45 eV without it, and the gap that is given adds that change to the ground state's own."]}, "run_times": {"this_property": ["Our DFT code, HSE06 single point with band energies (12 atoms, 36 k-points, bands at 4 k-points): 98 s on 16 vCPUs (Intel Xeon).", "Our DFT code, r²SCAN+rVV10 single point with independent-particle optics (12 atoms, 63 k-points, 114 bands, k·p interpolation between the k-points): 2.0 min on 4 vCPUs (Intel Xeon).", "Our DFT code, r²SCAN+rVV10 single point with independent-particle optics (12 atoms, 63 k-points, 1 k-point for the optics, 27 empty bands): 69 s on 4 vCPUs (Intel Xeon).", "Together these used 39 vCPU-minutes."]}}